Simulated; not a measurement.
{"property": "binding energies and charge levels of a defect pair", "host": "diamond", "formula": "C", "space_group": "Fd-3m", "defect": "O on a site of C next to S on a site of C", "symbol": "O_C–S_C", "method": "The defects' values and the gaps are calculated by DFT, and not measured. The main ones are the hybrid HSE06's, with r²SCAN's beside them where those were obtained. The program is the DFT code, a plane-wave PAW code, at 420 eV, with one mean-value k-point in each supercell. In every functional the cell is held at r²SCAN's lattice, and the host's sites and the distances between them are r²SCAN's. At each charge r²SCAN relaxed many starts in the small cell (sites, bonds made or broken, spins and random moves), and the best of those in the main cell. HSE06 then relaxed the best few at the charges that might be stable, with further starts where a carrier might settle on one atom. In the main cell the lowest states' energies add r²SCAN's change from that k-point to a 2×2×2 mesh. Charged cells have Kumagai and Oba's correction (Phys. Rev. B 89, 195205), by our own code, with the static permittivity. Band edges are the perfect crystal's in the same functional, a hybrid's from a coarse mesh plus r²SCAN's change to a fine one, and they aren't shifted to the measured gap. As a check of the size, r²SCAN's lowest structures were relaxed again in the large cell. There is no spin–orbit coupling, dispersion term or vibrational energy. Each run's spin is collinear and fixed. Open shells with no net spin were tried only on dangling bonds in a covalent crystal, or where some moments had turned over by themselves. Holes on separate anions were mostly tried only with parallel spins, so their net spin is undecided.", "known_error": "Against 60 measured levels of pairs, most of them in Si and none a deep one in an oxide, this method's HSE06 missed by 0.09 eV on average and by at most 0.42, so close levels or spins may be in the wrong order, and 14 of the 60 came out metastable or at or beyond a band's edge. Against 18 measured binding energies HSE06 missed by 0.21 eV on average and by at most 0.74, nearly always binding too strongly. Other functionals' values weren't checked against measurements. Levels in wide-gap oxides and nitrides are probably less sure, since they move with the share of exact exchange. The large cell moved about 95% of r²SCAN's levels and bindings by 0.09 eV or less, though it tends to move a layered host's further. Searching 61 defects again, with three times the random moves, found a lower state in HSE06 for 5 of them, by 0.2 to 0.5 eV, and at 7 of 183 stable charges.", "definitions": "The two parts are nearest neighbours of their kinds of site, except where an atom has left its site and joins them, and an interstitial lies beside its partner or on an atom beside it. A binding energy is the separate parts' energy less the pair's, so it's positive where they attract. At a fixed charge the parts share it in the cheapest way that their counted states allow, which may leave a hole (h⁺) or an electron (e⁻) to the crystal. At a given Fermi level each has its own stable charge, and electrons come and go at that level. A neutral defect is the lowest of its neutral state and its charged ones with their carriers given to the crystal, at the band's edge or self-trapped. Each charge has the lowest sites, shape and spin that were found for it, so a level may join states on unlike sites. Levels are thermodynamic. Stable charges, structures and unlabelled values are HSE06's. A level at or just beyond an edge is of a localised state, and may lie inside the real gap, above all where HSE06's is too narrow. Another functional's values are for the same charges, from its own valence band, and may lie outside its own gap. They're left out where no such state was obtained in it, or its lowest isn't counted. A state isn't counted if a carrier has over 30% of its weight spread on the far half of the atoms, so shallow, hydrogen-like levels are missing, and such a donor or acceptor shows as charged across the gap. Nor is one in which the host breaks down at an extreme charge, by joining its anions with more holes than the parts bring or by further atoms leaving their sites, though most that have a milder charge's shape do count, as do most pairs with v_O at +2. Such states weren't searched in full. A state's energy is its cell's less the perfect cell's, with its electrons exchanged at the valence band's top and no reservoir for its atoms. Its nearest atoms are in Å from its middle. An atom's moment is the spin in its share of the cell, which can be a neighbour's dangling bond's. A small v is a vacancy.", "notes_with_values_in_HSE06_unless_they_name_another_method": ["Some of these results are doubtful; see the notes after them."], "band_gap_eV": {"HSE06": 5.3, "r2SCAN": 4.36}, "binding_energies": {"at_fixed_charge": [{"reaction": "O_C(0) + S_C(+2) → O_C–S_C(+2)", "binding_eV": {"HSE06": 2.81, "r2SCAN": 2.54, "r2SCAN_in_the_large_cell": 2.55}}, {"reaction": "O_C(0) + S_C(+1) → O_C–S_C(+1)", "binding_eV": {"HSE06": 3.99, "r2SCAN": 3.73, "r2SCAN_in_the_large_cell": 3.75}}, {"reaction": "O_C(0) + S_C(0) → O_C–S_C(0)", "binding_eV": {"HSE06": 5.9, "r2SCAN": 5.78, "r2SCAN_in_the_large_cell": 5.72}}, {"reaction": "O_C(-1) + S_C(0) → O_C–S_C(-1)", "binding_eV": {"HSE06": 5.99, "r2SCAN": 5.91, "r2SCAN_in_the_large_cell": 5.83}}, {"reaction": "O_C(-2) + S_C(0) → O_C–S_C(-2)", "binding_eV": {"HSE06": 5.99, "r2SCAN": 5.98, "r2SCAN_in_the_large_cell": 5.89}}], "by_fermi_level_in_HSE06": [{"fermi_level": "the valence band's top", "reaction": "O_C(+2) + S_C(+2) + 2 e⁻ → O_C–S_C(+2)", "binding_eV": {"HSE06": 0.41}}, {"fermi_level": "mid-gap", "reaction": "O_C(0) + S_C(+1) + e⁻ → O_C–S_C(0)", "binding_eV": {"HSE06": 4.79}}, {"fermi_level": "the conduction band's bottom", "reaction": "O_C(-2) + S_C(-1) → O_C–S_C(-2) + e⁻", "binding_eV": {"HSE06": 5.9}}], "between_neutral_defects_in_HSE06": {"binding_eV": {"HSE06": 5.9}, "with_their_carriers_in_the_crystal": []}}, "stable_charges_in_HSE06": [2, 1, 0, -1, -2], "charge_transition_levels": [{"transition": "(+2/+1)", "above_valence_band_eV": {"HSE06": 1.28, "r2SCAN": 0.69, "r2SCAN_in_the_large_cell": 0.67}, "below_conduction_band_in_HSE06_eV": 4.02}, {"transition": "(+1/0)", "above_valence_band_eV": {"HSE06": 1.85, "r2SCAN": 1.23, "r2SCAN_in_the_large_cell": 1.24}, "below_conduction_band_in_HSE06_eV": 3.45}, {"transition": "(0/-1)", "above_valence_band_eV": {"HSE06": 4.03, "r2SCAN": 3.4, "r2SCAN_in_the_large_cell": 3.39}, "below_conduction_band_in_HSE06_eV": 1.28}, {"transition": "(-1/-2)", "above_valence_band_eV": {"HSE06": 5.18, "r2SCAN": 4.54, "r2SCAN_in_the_large_cell": 4.51}, "below_conduction_band_in_HSE06_eV": 0.13}], "parts_alone": {"O_C": {"stable_charges_in_HSE06": [2, 1, 0, -1, -2], "charge_transition_levels": [{"transition": "(+2/+1)", "above_valence_band_eV": {"HSE06": 0.33, "r2SCAN": -0.09, "r2SCAN_in_the_large_cell": -0.11}, "below_conduction_band_in_HSE06_eV": 4.97}, {"transition": "(+1/0)", "above_valence_band_eV": {"HSE06": 2.07, "r2SCAN": 1.52, "r2SCAN_in_the_large_cell": 1.51}, "below_conduction_band_in_HSE06_eV": 3.23}, {"transition": "(0/-1)", "above_valence_band_eV": {"HSE06": 4.11, "r2SCAN": 3.53, "r2SCAN_in_the_large_cell": 3.51}, "below_conduction_band_in_HSE06_eV": 1.19}, {"transition": "(-1/-2)", "above_valence_band_eV": {"HSE06": 5.18, "r2SCAN": 4.61, "r2SCAN_in_the_large_cell": 4.56}, "below_conduction_band_in_HSE06_eV": 0.12}]}, "S_C": {"stable_charges_in_HSE06": [2, 1, 0, -1], "charge_transition_levels": [{"transition": "(+2/+1)", "above_valence_band_eV": {"HSE06": 2.47, "r2SCAN": 1.88, "r2SCAN_in_the_large_cell": 1.86}, "below_conduction_band_in_HSE06_eV": 2.84}, {"transition": "(+1/0)", "above_valence_band_eV": {"HSE06": 3.76, "r2SCAN": 3.28, "r2SCAN_in_the_large_cell": 3.21}, "below_conduction_band_in_HSE06_eV": 1.54}, {"transition": "(0/-1)", "above_valence_band_eV": {"HSE06": 5.21, "r2SCAN": 4.43, "r2SCAN_in_the_large_cell": 4.38}, "below_conduction_band_in_HSE06_eV": 0.09}]}}, "states": [{"method": "HSE06, with r²SCAN's change to the finer mesh in its energy", "charge": 2, "stable_for_fermi_levels_eV": [0.0, 1.28], "net_spin_μB": 0, "structure": "One O lies 0.55 Å from a 4-fold site of C, with 3 C at 1.51 Å. One S lies on a 4-fold site of C, with 3 C at 1.68 Å and 1 O at 2.18 Å. Those two atoms are 2.18 Å apart.", "energy_eV": {"HSE06": -958.005}, "of_which_Kumagai_Oba_correction_eV": 1.414, "nearest_atoms": ["O -0.63 0.63 -0.63", "S 0.63 -0.63 0.63", "C 0.56 1.29 -1.29", "C -1.29 -0.56 -1.29", "C -1.29 1.29 0.56", "C 1.59 0.37 1.59", "C -0.37 -1.59 1.59", "C 1.59 -1.59 -0.37"]}, {"method": "HSE06, with r²SCAN's change to the finer mesh in its energy", "charge": 1, "stable_for_fermi_levels_eV": [1.28, 1.85], "net_spin_μB": 1, "structure": "One O lies 0.61 Å from a 4-fold site of C, with 2 C at 1.38 Å. One S lies on a 4-fold site of C, with 3 C at 1.68 to 1.72 Å and 1 O at 2.12 Å. Those two atoms are 2.12 Å apart. Its largest moments, in μB, are 0.65 on C and 0.10 on O.", "energy_eV": {"HSE06": -956.72}, "of_which_Kumagai_Oba_correction_eV": 0.396, "nearest_atoms": ["O -0.53 0.53 -0.75", "S 0.53 -0.53 0.75", "C 0.53 1.26 -1.25", "C -1.26 -0.53 -1.25", "C -0.40 -1.55 1.71", "C 1.55 0.40 1.71", "C 1.52 -1.52 -0.25", "C -1.38 1.38 0.87", "C -0.34 2.18 -2.06", "C -2.18 0.34 -2.06"], "next_state_found": {"method": "HSE06", "higher_by_eV": {"HSE06": 1.14}, "net_spin_μB": 1, "structure": "One O lies 0.81 Å from a 4-fold site of C, with 2 C at 1.27 to 1.34 Å. One S lies 0.39 Å from a 4-fold site of C, with 4 C at 1.79 to 1.91 Å. A 4-fold site of C is empty, 1.35 Å from the O and 1.16 Å from the S. Those two atoms are 2.34 Å apart. Of the host's other atoms, these have drawn apart: C–C from 1.54 to 2.28 Å. Its largest moments, in μB, are 0.37 on C and 0.35 on C."}}, {"method": "HSE06, with r²SCAN's change to the finer mesh in its energy", "charge": 0, "stable_for_fermi_levels_eV": [1.85, 4.03], "net_spin_μB": 0, "structure": "One O lies 0.80 Å from a 4-fold site of C, with 2 C at 1.26 to 1.32 Å. One S lies 0.54 Å from a 4-fold site of C, with 6 C at 1.85 to 2.12 Å and 1 O at 2.27 Å. A 4-fold site of C is empty, 1.42 Å from the O and 1.01 Å from the S. Those two atoms are 2.27 Å apart. Of the host's other atoms, these have drawn apart: C–C from 1.54 to 2.30 Å.", "energy_eV": {"HSE06": -954.867}, "of_which_Kumagai_Oba_correction_eV": 0, "nearest_atoms": ["O 0.86 -0.13 0.86", "S -0.71 0.37 -0.71", "C 0.52 1.04 0.52", "C 1.76 -0.44 1.76", "C -1.15 -1.11 0.75", "C 0.75 -1.11 -1.15", "C -1.93 -0.33 -1.93", "C -0.06 1.58 -1.96", "C -1.96 1.58 -0.06", "C 0.78 -1.21 2.61", "C 2.61 -1.21 0.78"], "next_state_found": {"method": "HSE06", "higher_by_eV": {"HSE06": 1.15}, "net_spin_μB": 0, "structure": "One O lies 0.74 Å from a 4-fold site of C, with 2 C at 1.35 Å. One S lies on a 4-fold site of C, with 3 C at 1.70 to 1.77 Å and 1 O at 2.11 Å. Those two atoms are 2.11 Å apart."}}, {"method": "HSE06, with r²SCAN's change to the finer mesh in its energy", "charge": -1, "stable_for_fermi_levels_eV": [4.03, 5.18], "net_spin_μB": 1, "structure": "One O lies 0.79 Å from a 4-fold site of C, with 2 C at 1.27 to 1.31 Å. One S lies 0.49 Å from a 4-fold site of C, with 6 C at 1.83 to 2.22 Å and 1 O at 2.31 Å. A 4-fold site of C is empty, 1.41 Å from the O and 1.06 Å from the S. Those two atoms are 2.31 Å apart. Of the host's other atoms, these have drawn apart: C–C from 1.54 to 2.30 Å. Its largest moments, in μB, are 0.20 on C, 0.20 on C, 0.14 on S and 0.12 on C.", "energy_eV": {"HSE06": -950.84}, "of_which_Kumagai_Oba_correction_eV": 0.226, "nearest_atoms": ["O 0.86 -0.14 0.86", "S -0.72 0.40 -0.73", "C 0.53 1.04 0.53", "C 1.76 -0.45 1.76", "C -1.13 -1.17 0.79", "C 0.80 -1.17 -1.14", "C -0.06 1.58 -1.96", "C -1.96 1.58 -0.06", "C -1.96 -0.33 -1.96", "C 0.79 -1.23 2.61", "C 2.62 -1.23 0.79"]}, {"method": "HSE06, with r²SCAN's change to the finer mesh in its energy", "charge": -2, "stable_for_fermi_levels_eV": [5.18, 5.3], "net_spin_μB": 0, "structure": "One O lies 0.78 Å from a 4-fold site of C, with 2 C at 1.28 to 1.31 Å. One S lies 0.47 Å from a 4-fold site of C, with 6 C at 1.82 to 2.28 Å and 1 O at 2.32 Å. A 4-fold site of C is empty, 1.42 Å from the O and 1.08 Å from the S. Those two atoms are 2.32 Å apart. Of the host's other atoms, these have drawn apart: C–C from 1.54 to 2.30 Å.", "energy_eV": {"HSE06": -945.662}, "of_which_Kumagai_Oba_correction_eV": 1.038, "nearest_atoms": ["O 0.86 -0.14 0.87", "S -0.73 0.41 -0.73", "C 0.53 1.05 0.53", "C 1.76 -0.46 1.76", "C 0.82 -1.22 -1.13", "C -1.13 -1.22 0.82", "C -0.06 1.58 -1.96", "C -1.96 1.58 -0.07", "C -1.99 -0.33 -1.99", "C 0.79 -1.24 2.61", "C 2.62 -1.24 0.79"]}], "search": {"charges_tried": [-4, -3, -2, -1, 0, 1, 2, 3, 4, 5, 6], "r2SCAN_relaxations_in_the_small_cell": 430, "r2SCAN_relaxations_in_the_main_cell": 29, "HSE06_relaxations": 9}, "host_crystal": {"lattice": "relaxed in r²SCAN", "primitive_cell_Å": ["0.0000 1.7800 -1.7800", "-1.7800 -1.7800 0.0000", "0.0000 1.7800 1.7800"], "atoms_Å": ["C -1.3350 0.4450 -1.3350", "C -0.4450 1.3350 1.3350"], "static_permittivity_in_r2SCAN_xx_yy_zz": [5.8, 5.8, 5.8], "supercells": {"small": {"atoms": 96, "nearest_image_Å": 8.7}, "main": {"atoms": 216, "nearest_image_Å": 10.7, "matrix": [[-3, 0, 3], [-3, 0, -3], [-3, -6, -3]], "k_point": [0.23, -0.23, -0.25]}, "large": {"atoms": 512, "nearest_image_Å": 14.2}}}, "notes_on_the_results": {"notes_with_values_in_HSE06_unless_they_name_another_method": ["O_C–S_C(0) has rearranged so that its parts' sites are 2.52 Å apart, against 1.54 Å for the nearest such sites, so its binding and levels aren't those of a plain pair on nearest sites.", "O_C–S_C(-1) has rearranged so that its parts' sites are 2.52 Å apart, against 1.54 Å for the nearest such sites, so its binding and levels aren't those of a plain pair on nearest sites.", "O_C–S_C(-2) has rearranged so that its parts' sites are 2.52 Å apart, against 1.54 Å for the nearest such sites, so its binding and levels aren't those of a plain pair on nearest sites.", "O_C(0) has another spin within 0.1 eV, so its spin is undecided."]}, "run_times": ["search of many r²SCAN relaxations, four at a time, in the small cell, 15 runs (96 atoms): 253 to 719 s each on 16 vCPUs (AMD EPYC, Intel Xeon).", "r²SCAN relaxation, in the main cell, 33 runs: 29 to 174 s each on 8 vCPUs (AMD EPYC, Intel Xeon).", "HSE06 band edges, in the primitive cell (2 atoms): 8 s on 32 vCPUs (AMD EPYC).", "r²SCAN band edges, in the primitive cell, 2 runs (2 atoms): 6 to 27 s each on 32 vCPUs (AMD EPYC).", "HSE06 relaxation, in the main cell, 10 runs: 4 to 12 s each on one H100.", "r²SCAN single point, in the main cell on 2×2×2 k-points, 16 runs: 36 to 171 s each on 16 vCPUs (AMD EPYC, Intel Xeon).", "r²SCAN single point, in the main cell, 5 runs: 27 to 73 s each on 8 vCPUs (AMD EPYC, Intel Xeon).", "r²SCAN relaxation, in the large cell: 44 s on 32 vCPUs (AMD EPYC).", "r²SCAN relaxation, in the large cell, 5 runs: 5 to 7 s each on one H100."]}